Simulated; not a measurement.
{"formula": "Sc5CAs2", "space_group": "Pbam", "property": "magnetic ground state among collinear orders", "method": {"name": "r²SCAN", "program": "dft", "known_error": "On metals with no moment on V to Ni or in an f shell in our tests, it told rightly whether a magnet has a net moment or is an antiferromagnet in 4 of 7, gave moments to 7 of 18 that have no magnetic order, and made weak magnets' moments several times too large. Its competing phases and elements may have used any of our builds. Put on one zero, their energies agreed within 0.13 meV per atom in nine of ten, but about one magnetic run in fifty ended in another state."}, "structure": {"cell": {"a": 7.336, "b": 10.535, "c": 3.744}, "sites": [["Sc", "2a", 0, 0, 0], ["Sc", "4g", 0.126, 0.3081, 0], ["Sc", "4h", 0.1784, 0.5608, 0.5], ["C", "2c", 0, 0.5, 0], ["As", "4h", 0.0863, 0.8253, 0.5]], "relaxed_in": "r²SCAN", "starting_structure": "a calculated one from the Alexandria database"}, "values": {"magnetic_order": "none", "kind_of_order_is_decided_in_this_method": true, "net_moment_μB_per_formula_unit": 0.0}, "ground_state": {"method": "r²SCAN", "program": "dft", "energy_above_hull_meV_per_atom": 25}, "notes_on_the_results": {"notes": ["No lower state came from starting with parallel spins. The first, coarse run had moments, which died in the relaxation."]}}